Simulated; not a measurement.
{"formula": "SrSn2Ge2", "space_group": "P-3m1", "property": "plasma frequency and Fermi velocity", "method": {"name": "r²SCAN", "program": "The DFT code and BoltzTraP2 26.3.1", "known_error": "In our tests on 28 metals, its plasma frequencies missed the measured ones by 13% in the median and were mostly too high, most of all in the magnets Fe and FeSn, at 1.7 and 2.6 times the measured."}, "notes": ["BoltzTraP2 interpolated the bands from 423 irreducible k-points. The sums over the Fermi surface are at 300 K, without spin–orbit coupling. The plasma frequency is Drude's, unscreened. All electrons are taken to have one mean free path λ, which isn't calculated. Correlations that make electrons heavier are left out."], "values": {"plasma_frequency_eV": 3.75, "rms_fermi_velocity_1e5_m_per_s": 8.22, "resistivity_times_mean_free_path_1e-16_ohm_m2": 30.8, "lowest_plasma_frequency_eV": 1.43, "highest_plasma_frequency_eV": 4.49, "resistivity_times_mean_free_path_along_best_axis_1e-16_ohm_m2": 22.3, "resistivity_times_mean_free_path_along_worst_axis_1e-16_ohm_m2": 129}, "structure": {"cell": {"a": 4.825, "c": 6.972}, "sites": [["Sr", "1a", 0, 0, 0], ["Sn", "2d", "1/3", "2/3", 0.3533], ["Ge", "2d", "1/3", "2/3", 0.7438]], "relaxed_in": "r²SCAN", "starting_structure": "a calculated one from the Alexandria database"}, "ground_state": {"method": "r²SCAN", "program": "dft", "energy_above_hull_meV_per_atom": 105, "magnetic_order": "none"}, "notes_on_the_results": {"notes": ["The plasma frequency is 4.49 eV in the ab plane and 1.43 along c, with a root mean square of 3.75. On their own k-mesh, these sums have 0.22 states per eV and atom at the Fermi level.", "The resistivity times λ is 22.3 × 10⁻¹⁶ Ω m² in the ab plane and 129 along c, with a harmonic mean of 30.8."]}, "run_times": {"this_property": ["r²SCAN single point with band energies, 2 runs (5 atoms, 384 k-points): 11 s (bands at 80 k-points) and 12 s (bands at 181 k-points) on 4 vCPUs (AMD EPYC).", "r²SCAN single point with band energies, 3 runs (5 atoms, 384 k-points): from 6 s to 8 s (both of those: bands at 320 k-points) on 16 vCPUs (AMD EPYC), summing to 21 s.", "BoltzTraP2, band interpolation and Boltzmann transport, 3 runs (5 atoms): from 10 s (4 bands, 80 irreducible k-points) to 12 s (4 bands, 181 irreducible k-points) on 4 vCPUs (Intel Xeon), summing to 33 s.", "Together these used 9.3 vCPU-minutes."]}}